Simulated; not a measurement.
{"formula": "MgGa2S4", "space_group": "C2/c", "property": "the electronic and static permittivities, Born charges and optical vibrations at Γ", "method": {"name": "the dielectric response, starting from the crystal as relaxed in r²SCAN+D3", "program": "our DFT code", "run_in": "r²SCAN+D3", "as_run": ["Our DFT code calculated the response to a field and the vibrations at Γ by perturbation theory in r²SCAN+D3, for the relaxed crystal. The k-mesh may be coarse for the vibrations. It wasn't refined further, since a small error in their forces would change the static permittivity by under 4%."], "by_quantity": ["birefringence: r²SCAN+D3, of the electrons alone, at long wavelengths; in size", "refractive index: r²SCAN+D3, of the electrons alone, at long wavelengths"], "in_general": "Perturbation theory gives the electronic permittivity and, except in most magnets, the Born charges. Where it can't take the ground state's functional, another stands in. Harmonic vibrations give the ions' part. Against measurements, r²SCAN's electronic permittivity was typically 5% off (HSE06's 2%), at worst 31% high or 66% low, and the top frequency 3%. Across 120 crystals, r²SCAN's static permittivity was typically 4% off below 20, and 21% above. Our DFT code gives the electrons' response and force constants. A repeat uses VASP. Our own scripts take slopes where runs give only forces or Berry phases, impose symmetry and sum rules, find the modes, and apply Gonze and Lee's formulas."}, "caution": "Some of these results are doubtful; see the notes after them.", "structure": {"cell": {"a": 12.714, "b": 22.509, "c": 6.379, "beta": 108.68}, "sites": [["Mg", "4e", 0, 0.0436, 0.25], ["Mg", "4e", 0, 0.2176, 0.25], ["Mg", "4e", 0, 0.8702, 0.25], ["Ga", "8f", 0.1846, 0.2995, 0.8539], ["Ga", "8f", 0.208, 0.375, 0.3811], ["Ga", "8f", 0.2116, 0.4597, 0.8818], ["S", "8f", 0.1076, 0.044, 0.9813], ["S", "8f", 0.1089, 0.1316, 0.4811], ["S", "8f", 0.1163, 0.3014, 0.4875], ["S", "8f", 0.1275, 0.2163, 0.9951], ["S", "8f", 0.1258, 0.3819, -0.0007], ["S", "8f", 0.1335, 0.4593, 0.4983]], "relaxed_in": "r²SCAN+D3", "starting_structure": "a calculated one from the Materials Project"}, "values": {"electronic_permittivity": 5.22, "static_permittivity": 9.2, "refractive_index": 2.285, "birefringence": 0.065, "lowest_optical_vibration_at_Γ_in_cm⁻¹": 59, "highest_vibration_at_Γ_without_the_longitudinal_shift_in_cm⁻¹": 455, "highest_vibration_at_Γ_with_the_longitudinal_shift_in_cm⁻¹": 455}, "notes_on_the_results": {"notes": ["Our DFT code calculated the response to a field and the vibrations at Γ by perturbation theory in r²SCAN+D3, for the relaxed crystal. The k-mesh may be coarse for the vibrations. It wasn't refined further, since a small error in their forces would change the static permittivity by under 4%.", "Electronic permittivity ε∞, with the ions held: 5.22 along b, and from 5.07 to 5.37 in the plane of a and c, with a mean of 5.22. Well below the gap and above the vibrations, the mean gives a refractive index of 2.285, and the birefringence is 0.065.", "Born charges in e, as means over directions, with their range over an element's sites: Mg +2.21 to +2.55, Ga +2.49 to +2.59, S −1.93 to −1.79.", "Static permittivity, with the ions free and the cell held: 9.44 along b, and from 8.82 to 9.46 in the plane of a and c, with a mean of 9.24. Of the 4.02 that the ions add to the mean, 0.32 comes from the vibration at 302 cm⁻¹ (kinetic energy 52% S, 26% Ga and 22% Mg). The lowest vibration that adds 0.1 or more is at 82 cm⁻¹ (66% S, 19% Ga and 15% Mg), and adds 0.15. The polar vibrations' mean frequency, weighted by what each adds and taken over inverse squares, is 174 cm⁻¹.", "Optical vibrations at Γ, without the longitudinal shift, run from 59 to 455 cm⁻¹, and number 123. The lowest one's kinetic energy is 71% Ga and 29% S, and the highest one's 77% S and 23% Ga. With the field that a long polar wave brings, the polar vibrations reach 450 cm⁻¹ at most, so the highest frequency is still the 455 of one that isn't polar."]}, "run_times": {"this_calculation": ["Our DFT code, r²SCAN+D3 DFPT Γ-point phonons, permittivity and Born charges with their ground state (42 atoms, 20 k-points, 20-point k-mesh for the density and further k-points of its own for the field's response): 5.0 min on 16 vCPUs (AMD EPYC)."]}}